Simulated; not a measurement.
{"formula": "CsSrH2F", "space_group": "P4/mmm", "property": "orbital make-up of the electronic states", "method": {"name": "r²SCAN, with Löwdin's projections of the states", "program": "our DFT code", "known_error": "In our tests on 61 crystals, our DFT code and VASP agreed within 0.05 eV on a centre and 1 point on a share nine times in ten, but another choice of orbitals often changes a share by 10 to 60% of itself, and typically moves a centre by 0.1 eV, or by 0.3 for an early metal's d and 0.7 for a metal's p."}, "notes": ["Our DFT code projects the states on free atoms' orbitals, made orthogonal by Löwdin's method, and our own script averages over energy, so counts and shares are approximate.", "A shell's centre is the mean energy of the middle 80% of its filled states, over all its element's atoms, and its marks are the means around their 10% and 90% points. Its count includes its share of the bonds, so a formally empty shell has one too.", "What a shell has below the lowest energy that is counted, as in the 2s bands of N, O and F, is left out, so its count can be short.", "Energies are from the valence-band top, and states are counted down to −12 eV, or −17 for Cs 5p. A shell may have gaps between its marks, so its centre is a mean and needn't be a level. Weight in a distant band can pull a mark far out, and the centre too.", "The shares of the highest filled and the lowest empty state are means over any states that are degenerate with them. Those within 0.3 eV can differ, since a flatter band nearby can outweigh that state.", "The rest of the states lies in shells that aren't named, such as most elements' outer s, or in no orbital, as between the atoms. Most metals' empty p shells aren't projected on, so their neighbours' counts and shares take in part of that weight.", "The empty d shell of Sr is projected on for the shares, and not for the counts.", "The empty d shell of Cs isn't projected on, so the other atoms' shares take in part of that weight.", "The d shell of Sr is wide enough to take in part of the neighbours' states, so its weight in the filled states can be too high.", "These states are calculated without spin–orbit coupling, which would split Cs 5p.", "The remaining notes are on the crystal's structure and ground state.", "The gap in r²SCAN is typically 20 to 30% too narrow, by our tests."], "values": {"filled_shells": {"Cs 5p": {"electrons_per_atom": 6.0, "centre_eV": -7.88, "lower_mark_eV": -8.0, "upper_mark_eV": -7.7}, "H 1s": {"electrons_per_atom": 1.6, "centre_eV": -0.72, "lower_mark_eV": -1.4, "upper_mark_eV": -0.3}, "F 2p": {"electrons_per_atom": 5.8, "centre_eV": -3.66, "lower_mark_eV": -4.2, "upper_mark_eV": -3.4}}, "shares_within_0.3_eV_of_the_valence_band_top_percent": {"H 1s": 85, "Sr 4d": 4, "F 2p": 1, "the rest": 10}, "shares_within_0.3_eV_of_the_conduction_band_bottom_percent": {"Sr 4d": 72, "H 1s": 2, "the rest": 26}, "shares_of_the_highest_filled_state_percent": {"H 1s": 94, "F 2p": 1, "the rest": 5}, "shares_of_the_lowest_empty_state_percent": {"Sr 4d": 72, "the rest": 28}}, "structure": {"cell": {"a": 4.845, "c": 4.767}, "sites": [["Cs", "1a", 0, 0, 0], ["Sr", "1d", 0.5, 0.5, 0.5], ["H", "2e", 0, 0.5, 0.5], ["F", "1c", 0.5, 0.5, 0]], "relaxed_in": "r²SCAN", "starting_structure": "a calculated one from the Alexandria database"}, "ground_state": {"method": "r²SCAN", "program": "our DFT code", "energy_above_hull_meV_per_atom": 30, "magnetic_order": "none"}, "notes_on_the_results": {"notes": ["The highest energy at which Cs 5p holds most of the states is −7.69 eV, and the next band begins 3.25 eV above that."]}, "run_times": {"this_property": ["Our DFT code, r²SCAN single point with density of states, 2 runs (5 atoms, 150 k-points, 12×12×12 k-mesh for the density of states): 12 to 19 s each on 4 vCPUs (Intel Xeon).", "Of these, the runs added for the analysis of the shells (methods run: r²SCAN) used 48 vCPU-seconds.", "Of these, the runs added for the analysis of the band edges (methods run: r²SCAN) used 76 vCPU-seconds.", "A calculation may also rest on runs that weren't added for it."]}}